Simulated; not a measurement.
{"formula": "ScNiAuZn", "space_group": "F-43m", "property": "Bader charges", "method": {"name": "r²SCAN, with Bader's analysis of the density", "program": "our DFT code", "known_error": "In our tests on over 100 crystals, our DFT code's and VASP's mean charges of an element differed by 0.01 e in the median, and by about 0.3 e at most, in perchlorates, where our DFT code's match a calculation with all the electrons."}, "notes": ["A Bader charge is not an oxidation state: in a salt it's usually smaller, and in an alloy it also counts how the atoms share the space.", "Our own script averages the atoms' charges, and gives any maximum of the density on a bond between two like atoms of a non-metal or metalloid to those atoms.", "Electrons between the atoms, as in an electride, count as an atom's unless the density has a maximum there.", "The values leave out spin–orbit coupling."], "values": {"mean_charges_e": {"Sc": 1.61, "Ni": -0.54, "Au": -1.28, "Zn": 0.21}, "mean_basin_volumes_Å3": {"Sc": 10.0, "Ni": 15.8, "Au": 22.7, "Zn": 13.3}}, "structure": {"cell": {"a": 6.276}, "sites": [["Sc", "4a", 0, 0, 0], ["Ni", "4c", 0.25, 0.25, 0.25], ["Au", "4d", 0.75, 0.75, 0.75], ["Zn", "4b", 0.5, 0.5, 0.5]], "relaxed_in": "r²SCAN", "starting_structure": "a calculated one from the Alexandria database"}, "ground_state": {"method": "r²SCAN", "program": "our DFT code", "energy_above_hull_meV_per_atom": 116, "magnetic_order": "none"}, "run_times": {"this_property": ["Our DFT code, r²SCAN single point with Bader charges (4 atoms, 15×15×15 k-mesh): 12 s on 4 vCPUs (AMD EPYC)."]}}